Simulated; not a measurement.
{"formula": "Ba5MgIn4", "space_group": "P4/mmm", "property": "relaxed structure and formation energy", "method": {"name": "r²SCAN", "program": "dft", "known_error": "On alloys and other crystals with few anions or none in our tests, it missed measured formation enthalpies by 0.05 eV per atom and volumes by 1.5% on average. Its competing phases and elements may have used any of our builds. Put on one zero, their energies agreed within 0.13 meV per atom in nine of ten, but about one magnetic run in fifty ended in another state."}, "notes": ["A learned potential took the relaxation's first steps, and DFT finished it. No distortion of lower symmetry was looked for, except any that an order of spins or orbitals brings, so the crystal may be unstable against one.", "The hull is built from a list of measured and predicted phases of these elements, in the same method. Most of those were relaxed by a learned potential and then loosely by DFT, which in a few left the potential's cell as it was.", "The states at the Fermi level are averaged over about 0.1 eV.", "A label such as Ba1 counts that element's sites, in the structure's order.", "The formation energy is relative to bcc Ba, hcp Mg and tetragonal In.", "Our list of phases has no other structure of this formula, so none was compared."], "values": {"formation_energy_eV_per_atom": -0.427, "energy_above_hull_meV_per_atom": 71, "cohesive_energy_eV_per_atom": 2.58, "band_gap_eV": 0.0, "states_at_fermi_level_per_eV_per_atom": 0.76, "unenhanced_sommerfeld_coefficient_mJ_per_K2_per_mol_of_atoms": 1.78, "density_g_per_cm3": 4.93, "volume_Å3_per_atom": 39.42, "magnetic_order": "none", "dimensions_of_bonding": 3, "is_polar": false, "nearest_neighbours_Å": {"Ba–In": 3.66, "Ba–Mg": 3.83}, "neighbours": {"Ba1": "8 In at 3.70 Å and 6 Ba (2 at 4.26 and 4 at 4.27 Å)", "Ba2": "8 In (4 at 3.69 and 4 at 3.70 Å) and 6 Ba (1 at 4.20, 1 at 4.26 and 4 at 4.27 Å)", "Ba3": "4 In at 3.66 Å, 4 Mg at 3.83 Å and 5 Ba (1 at 4.20 and 4 at 4.27 Å)", "Mg": "8 Ba at 3.83 Å", "In1": "8 Ba (4 at 3.69 and 4 at 3.70 Å) [cube]", "In2": "8 Ba (4 at 3.66 and 4 at 3.70 Å) [cube]"}, "lowest_mixture_of_other_formulas": [{"formula": "BaIn", "space_group": "Cmcm", "share_of_atoms": 0.6, "formation_energy_eV_per_atom": -0.579, "structure_is_from": "the Materials Project"}, {"formula": "Ba2MgIn", "space_group": "Cmcm", "share_of_atoms": 0.4, "formation_energy_eV_per_atom": -0.375, "structure_is_from": "Alexandria"}], "energy_above_that_mixture_meV_per_atom": 71}, "structure": {"cell": {"a": 4.271, "c": 21.615}, "sites": [["Ba", "1a", 0, 0, 0], ["Ba", "2g", 0, 0, 0.1969], ["Ba", "2g", 0, 0, 0.3912], ["Mg", "1d", 0.5, 0.5, 0.5], ["In", "2h", 0.5, 0.5, 0.0989], ["In", "2h", 0.5, 0.5, 0.2959]], "relaxed_in": "r²SCAN", "before_relaxation": {"source": "a calculated one from the Alexandria database", "space_group": "P4/mmm", "cell": {"a": 4.294, "c": 21.477}, "sites": [["Ba", "1a", 0, 0, 0], ["Ba", "2g", 0, 0, 0.1977], ["Ba", "2g", 0, 0, 0.393], ["Mg", "1d", 0.5, 0.5, 0.5], ["In", "2h", 0.5, 0.5, 0.0995], ["In", "2h", 0.5, 0.5, 0.2964]]}}, "notes_on_the_results": {"notes": ["The relaxed crystal is itself among the listed phases, one from Alexandria.", "No moments survive from a start with parallel spins."]}, "run_times": {"relaxation_and_ground_state": ["The learned potential PET-MAD, first guess at the structure, which DFT may not use (10 atoms): 13 s on 4 vCPUs (AMD EPYC).", "r²SCAN single point, 3 runs (10 atoms): from 9 s (98 k-points, light settings) to 41 s (32 k-points, spin-polarised) on 4 vCPUs, summing to 69 s.", "r²SCAN relaxation, 2 runs (10 atoms): 13 s (256 k-points, 4 steps) and 15 s (98 k-points, 6 steps) on 16 vCPUs (AMD EPYC).", "r²SCAN single point with band energies (10 atoms, 128 k-points, bands at 70 k-points): 11 s on 16 vCPUs (AMD EPYC).", "Together these used 16 vCPU-minutes."]}}